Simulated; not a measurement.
{"material": "amorphous Ga₀.₈Zr₀.₂O₁.₆ on GaN", "family": "amorphous insulators on GaN and silicon carbide", "design": {"channel": "GaN", "host": "Ga", "guest": "Zr", "share": 0.2, "nitrogen": 0}, "what": "one cell of amorphous Ga₀.₈Zr₀.₂O₁.₆", "formula": "Ga36Zr9O72", "method": "Quenched from the melt with the learned potential PET-MAD, which also gave the vibrations, and relaxed with its cell in r²SCAN (our DFT code). The gap with vibrations is from one snapshot, so its difference from the gap at rest is noisy. A gap is at Γ. It passes over one filled level for every 20 anions, and up to as many empty ones that are spread over fewer than ten atoms. The optical permittivity is from r²SCAN in VASP.", "check_against_measurements": {"summary": "Barriers for holes were compared with 18 photoemission values from three groups, mostly of simple oxides on GaN. A change of insulator within one group's values was 0.63 eV off, against 1.03 eV for predicting no change, but among the metal oxides alone it was hardly better than predicting no change. Barriers for electrons failed the same check (1.6 eV off, no better than no change), and oxynitrides, the interface's own dipole and the other properties are unchecked.", "properties": {"barrier for holes": {"bar": "missed, with an error in a change of 0.63 eV, where 0.5 was allowed and predicting no change gives 1.03", "least_change_taken_as_resolved": "0.65 eV"}}, "failed": {"barrier for electrons": "an error in a change of 1.63 eV, against a bar of 0.50 and 1.60 for predicting no change"}}, "known_limit": "Against 12 measured cases on GaN and SiC, ten of this method's conduction edges were within about 0.8 eV, as often high as low. MgO's was about 3 eV too low, and that of an oxide of Al and Ti 1.5 eV too high. So a change in the barrier for electrons between insulators was no better than predicting none.", "caveats": ["By our own rule, a cell is partly crystallised if its cations' strongest Bragg peak is over half a perfect crystal's. Glassy ones have 0.15 to 0.4 of it, and some lie between.", "The hybrid's gaps of these glasses can miss those of real films by about 2 eV either way. Silica's is 9.9 eV against a measured 8.9 (Afanas'ev and Stesmans, 2000), and MgO's barriers on GaN are 2.3 eV for holes and 0.1 for electrons, against a measured 1.2 and 2.8 (Supardan and colleagues, 2019)."], "quench_ps": 14.4, "partly_crystallised": false, "density_g_cm3": 4.825, "optical_permittivity_zz": 3.476, "gap_ev": {"r2scan": 3.171, "hse06": 4.29, "dielectric_dependent_pbe0": 5.402, "dielectric_dependent_pbe0_with_vibrations": 5.191}, "cations": {"Ga": {"anions_around": 4.389, "median_bond_angstrom": 1.873}, "Zr": {"anions_around": 6.667, "median_bond_angstrom": 2.172}}, "largest_force_left_ev_angstrom": 0.051, "structure_from_learned_potential": {"lattice_angstrom": [[11.554, 0.0, 0.0], [0.0, 11.554, 0.0], [0.0, 0.0, 11.554]], "sites_fractional": [["Ga", 0.3713, 0.1082, 0.2182], ["O", 0.1218, 0.5822, 0.3754], ["Ga", 0.5956, 0.0893, 0.6274], ["O", 0.9896, 0.2717, 0.084], ["O", 0.0316, 0.1094, 0.6918], ["O", 0.4697, 0.993, 0.9466], ["O", 0.3508, 0.8428, 0.8168], ["Ga", 0.4995, 0.9732, 0.3919], ["O", 0.4594, 0.8165, 0.3945], ["Ga", 0.5494, 0.8938, 0.8445], ["O", 0.8675, 0.2765, 0.5518], ["O", 0.2242, 0.3812, 0.3519], ["O", 0.93, 0.8806, 0.3076], ["O", 0.7614, 0.5036, 0.556], ["Ga", 0.8477, 0.8605, 0.8315], ["O", 0.3547, 0.2527, 0.9771], ["O", 0.2562, 0.6093, 0.7322], ["O", 0.0431, 0.6516, 0.687], ["O", 0.5079, 0.9762, 0.7059], ["O", 0.4696, 0.3744, 0.4397], ["O", 0.29, 0.0777, 0.7979], ["O", 0.8731, 0.8545, 0.6719], ["O", 0.4773, 0.2365, 0.1986], ["O", 0.8877, 0.6404, 0.4138], ["O", 0.6924, 0.7924, 0.5341], ["Ga", 0.3838, 0.5349, 0.6745], ["Zr", 0.9317, 0.4309, 0.1168], ["O", 0.3236, 0.782, 0.0827], ["Ga", 0.3901, 0.8281, 0.2301], ["Ga", 0.7484, 0.6571, 0.4939], ["Zr", 0.0962, 0.04, 0.8285], ["O", 0.5471, 0.4507, 0.1935], ["Ga", 0.0724, 0.4209, 0.3807], ["O", 0.705, 0.9311, 0.8635], ["O", 0.4624, 0.4061, 0.7143], ["O", 0.5801, 0.2411, 0.6099], ["Ga", 0.902, 0.903, 0.1477], ["Ga", 0.4236, 0.6816, 0.4685], ["O", 0.92, 0.9995, 0.8791], ["O", 0.3937, 0.5971, 0.3277], ["O", 0.2539, 0.2309, 0.5551], ["Ga", 0.3458, 0.9618, 0.7043], ["Ga", 0.811, 0.5312, 0.3107], ["O", 0.294, 0.962, 0.5561], ["Ga", 0.9059, 0.1551, 0.1426], ["O", 0.2371, 0.833, 0.2997], ["O", 0.2824, 0.7238, 0.5282], ["O", 0.7692, 0.4212, 0.1941], ["Ga", 0.9713, 0.0197, 0.3804], ["O", 0.1292, 0.8723, 0.7346], ["Ga", 0.6296, 0.7516, 0.0558], ["O", 0.8787, 0.0306, 0.5081], ["O", 0.3133, 0.4315, 0.1072], ["Ga", 0.3165, 0.3493, 0.4797], ["Ga", 0.885, 0.1406, 0.6428], ["Ga", 0.5504, 0.3292, 0.3084], ["Ga", 0.5414, 0.5977, 0.2608], ["Ga", 0.8688, 0.6853, 0.0389], ["Ga", 0.2225, 0.7522, 0.7982], ["O", 0.7448, 0.0538, 0.678], ["O", 0.1648, 0.9178, 0.9753], ["Ga", 0.7644, 0.9288, 0.5609], ["Ga", 0.901, 0.432, 0.5978], ["Ga", 0.6763, 0.4584, 0.0633], ["O", 0.7979, 0.3824, 0.9835], ["O", 0.7147, 0.6133, 0.0545], ["O", 0.929, 0.4521, 0.7534], ["O", 0.9213, 0.395, 0.3373], ["O", 0.5316, 0.7321, 0.1807], ["O", 0.2159, 0.1878, 0.1808], ["O", 0.4787, 0.9696, 0.233], ["O", 0.1295, 0.1522, 0.9581], ["O", 0.5524, 0.7604, 0.9222], ["O", 0.8398, 0.2171, 0.7962], ["O", 0.3084, 0.014, 0.1049], ["O", 0.7811, 0.1142, 0.0585], ["O", 0.9102, 0.6049, 0.2031], ["Ga", 0.8163, 0.3718, 0.8291], ["O", 0.6823, 0.405, 0.7493], ["Zr", 0.2466, 0.5266, 0.2359], ["Zr", 0.0514, 0.5519, 0.8529], ["Zr", 0.6015, 0.4015, 0.5735], ["O", 0.1299, 0.416, 0.9148], ["O", 0.1011, 0.4304, 0.1771], ["Zr", 0.1775, 0.3089, 0.0483], ["Zr", 0.153, 0.6021, 0.5581], ["O", 0.666, 0.5886, 0.3617], ["O", 0.5014, 0.5888, 0.5744], ["O", 0.1527, 0.6565, 0.1779], ["O", 0.6182, 0.0158, 0.486], ["O", 0.8926, 0.1508, 0.3056], ["O", 0.0035, 0.0276, 0.1422], ["O", 0.0456, 0.4509, 0.538], ["O", 0.5687, 0.1835, 0.8527], ["O", 0.5517, 0.4031, 0.9754], ["Ga", 0.8299, 0.2685, 0.3941], ["Ga", 0.4434, 0.3446, 0.0786], ["O", 0.283, 0.4835, 0.5582], ["O", 0.7776, 0.824, 0.089], ["Zr", 0.7588, 0.0969, 0.8918], ["O", 0.1514, 0.6843, 0.922], ["Ga", 0.4139, 0.1337, 0.8918], ["O", 0.3787, 0.0946, 0.3819], ["Ga", 0.1565, 0.0569, 0.0897], ["Ga", 0.1582, 0.7681, 0.0592], ["Ga", 0.2481, 0.1, 0.4775], ["Ga", 0.5578, 0.3421, 0.8262], ["O", 0.0717, 0.7819, 0.4896], ["O", 0.6804, 0.3192, 0.3998], ["O", 0.8935, 0.7244, 0.8849], ["O", 0.9553, 0.5505, 0.9944], ["Ga", 0.0164, 0.8058, 0.6398], ["Zr", 0.0206, 0.7149, 0.2979], ["O", 0.0006, 0.7829, 0.1116], ["Ga", 0.2152, 0.86, 0.4524], ["Ga", 0.3385, 0.9069, 0.9844], ["O", 0.1253, 0.0179, 0.4164]]}, "structure_after_r2scan": {"lattice_angstrom": [[11.343, -0.015, -0.221], [-0.015, 11.666, 0.003], [-0.221, 0.003, 11.662]], "sites_fractional": [["Ga", 0.3697, 0.1116, 0.219], ["O", 0.1261, 0.5813, 0.3774], ["Ga", 0.591, 0.0885, 0.6323], ["O", 0.9859, 0.2706, 0.0849], ["O", 0.0314, 0.1044, 0.69], ["O", 0.4732, 0.9952, 0.9511], ["O", 0.3537, 0.8479, 0.8206], ["Ga", 0.4939, 0.973, 0.395], ["O", 0.4541, 0.8169, 0.3936], ["Ga", 0.5424, 0.8923, 0.848], ["O", 0.8718, 0.2756, 0.5522], ["O", 0.22, 0.3776, 0.3553], ["O", 0.9315, 0.8794, 0.3048], ["O", 0.7627, 0.5028, 0.5572], ["Ga", 0.846, 0.8577, 0.8289], ["O", 0.3529, 0.2521, 0.9761], ["O", 0.2681, 0.6157, 0.7292], ["O", 0.0472, 0.6556, 0.6908], ["O", 0.503, 0.9791, 0.7101], ["O", 0.4701, 0.3761, 0.4384], ["O", 0.2867, 0.0771, 0.8005], ["O", 0.8715, 0.8539, 0.6716], ["O", 0.4781, 0.2365, 0.1996], ["O", 0.8945, 0.6384, 0.4142], ["O", 0.6941, 0.7886, 0.5238], ["Ga", 0.3924, 0.5385, 0.6712], ["Zr", 0.932, 0.4314, 0.1132], ["O", 0.3239, 0.7901, 0.0865], ["Ga", 0.3872, 0.826, 0.2347], ["Ga", 0.7536, 0.6541, 0.4897], ["Zr", 0.0958, 0.0381, 0.8294], ["O", 0.5454, 0.4502, 0.1916], ["Ga", 0.074, 0.4248, 0.3947], ["O", 0.7025, 0.9273, 0.8592], ["O", 0.4608, 0.4035, 0.7083], ["O", 0.5842, 0.2385, 0.6067], ["Ga", 0.9041, 0.902, 0.1466], ["Ga", 0.4274, 0.6804, 0.4668], ["O", 0.9203, 0.9953, 0.8776], ["O", 0.3961, 0.5965, 0.3273], ["O", 0.2573, 0.2305, 0.5556], ["Ga", 0.338, 0.9634, 0.7058], ["Ga", 0.8176, 0.5317, 0.308], ["O", 0.297, 0.9645, 0.5542], ["Ga", 0.9014, 0.156, 0.1427], ["O", 0.2229, 0.8279, 0.3017], ["O", 0.2874, 0.7256, 0.5267], ["O", 0.7712, 0.422, 0.1911], ["Ga", 0.9643, 0.0173, 0.3813], ["O", 0.136, 0.8735, 0.7323], ["Ga", 0.626, 0.7505, 0.06], ["O", 0.8726, 0.029, 0.5058], ["O", 0.3138, 0.4273, 0.1096], ["Ga", 0.3178, 0.3506, 0.4841], ["Ga", 0.8827, 0.1391, 0.6411], ["Ga", 0.5495, 0.3323, 0.3084], ["Ga", 0.5418, 0.5958, 0.2584], ["Ga", 0.8676, 0.6858, 0.0392], ["Ga", 0.2275, 0.7511, 0.7995], ["O", 0.7457, 0.0519, 0.6795], ["O", 0.162, 0.9174, 0.9739], ["Ga", 0.7585, 0.9271, 0.5593], ["Ga", 0.9027, 0.43, 0.6006], ["Ga", 0.6759, 0.4598, 0.0599], ["O", 0.7982, 0.3865, 0.98], ["O", 0.7118, 0.6134, 0.0531], ["O", 0.9283, 0.452, 0.7553], ["O", 0.9246, 0.3949, 0.341], ["O", 0.5324, 0.7319, 0.1843], ["O", 0.2133, 0.1891, 0.1799], ["O", 0.4729, 0.9691, 0.2375], ["O", 0.1239, 0.153, 0.9559], ["O", 0.5467, 0.7602, 0.926], ["O", 0.8427, 0.2143, 0.7968], ["O", 0.3087, 0.0236, 0.0988], ["O", 0.7766, 0.1142, 0.0517], ["O", 0.9156, 0.6053, 0.2036], ["Ga", 0.8196, 0.3663, 0.8293], ["O", 0.6823, 0.4022, 0.7493], ["Zr", 0.2458, 0.5191, 0.2371], ["Zr", 0.0442, 0.5575, 0.8561], ["Zr", 0.605, 0.3984, 0.5732], ["O", 0.1227, 0.4197, 0.918], ["O", 0.1026, 0.4296, 0.1702], ["Zr", 0.1751, 0.3086, 0.0461], ["Zr", 0.1563, 0.6079, 0.5626], ["O", 0.6713, 0.5856, 0.3576], ["O", 0.5092, 0.5888, 0.5732], ["O", 0.1595, 0.653, 0.1766], ["O", 0.6133, 0.0107, 0.4945], ["O", 0.8895, 0.1505, 0.3046], ["O", 0.0001, 0.0292, 0.1392], ["O", 0.0484, 0.4564, 0.5472], ["O", 0.5671, 0.1839, 0.8486], ["O", 0.5496, 0.4007, 0.9723], ["Ga", 0.8334, 0.269, 0.3935], ["Ga", 0.4448, 0.3436, 0.0778], ["O", 0.2854, 0.487, 0.556], ["O", 0.7771, 0.8228, 0.0863], ["Zr", 0.7585, 0.0928, 0.886], ["O", 0.1575, 0.6845, 0.9207], ["Ga", 0.4144, 0.134, 0.8949], ["O", 0.3763, 0.0959, 0.3816], ["Ga", 0.1522, 0.0599, 0.0873], ["Ga", 0.159, 0.7657, 0.0584], ["Ga", 0.2472, 0.1021, 0.4762], ["Ga", 0.5562, 0.3411, 0.8236], ["O", 0.0722, 0.7816, 0.4932], ["O", 0.6828, 0.3198, 0.3997], ["O", 0.8928, 0.723, 0.8852], ["O", 0.9558, 0.5551, 0.9975], ["Ga", 0.0165, 0.8071, 0.6396], ["Zr", 0.0308, 0.7168, 0.297], ["O", 0.0037, 0.7833, 0.1113], ["Ga", 0.2143, 0.8615, 0.4538], ["Ga", 0.3377, 0.9132, 0.988], ["O", 0.1219, 0.0182, 0.4165]]}, "run_times": ["r²SCAN and HSE06 on the channel's crystal in our DFT code (4 atoms): 11 s on 16 vCPUs (Intel Xeon).", "melt, quench and vibrations of the glass with PET-MAD, 6 runs (117 atoms): 2,547 to 2,969 s each on 4 vCPUs (AMD EPYC).", "r²SCAN relaxation of the glass in our DFT code, 6 runs (117 atoms): 190 to 483 s each on 16 vCPUs (AMD EPYC, Intel Xeon).", "levels of the glass in our DFT code, once with HSE06 and twice with dielectric-dependent PBE0, 6 runs (117 atoms): 322 to 690 s each on 16 vCPUs (AMD EPYC, Intel Xeon).", "melt and quench of the insulator on the channel with PET-MAD, 10 runs (294 atoms): 1,564 to 2,361 s each on 16 vCPUs (AMD EPYC).", "r²SCAN relaxation of the stack in our DFT code, 10 runs (384 atoms): 300 to 1,093 s each on 16 vCPUs (AMD EPYC, Intel Xeon)."]}